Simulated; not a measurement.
{"formula": "AgCl", "space_group": "Cmcm", "property": "elastic stiffness", "method": {"name": "r²SCAN, from the stresses under strains of about 1% with the atoms relaxed, at 0 K", "program": "dft", "known_error": "In our tests of r²SCAN on semiconductors and insulators without moments, the bulk modulus was typically 6% from the measured one (167 crystals), and the shear modulus 4%, mostly too high (57)."}, "notes": ["The constants are the independent ones, in Voigt's notation, with x along a and y in the plane of a and b.", "The remaining notes are on the crystal's structure and ground state.", "r²SCAN puts Cu's and Ag's filled d levels too high, so such a compound's gap is typically 1 to 2 eV too narrow, and can close."], "values": {"bulk_modulus_GPa": null, "shear_modulus_GPa": null, "young_modulus_GPa": null, "poisson_ratio": null, "elastically_stable": false, "elastic_constants_GPa": {"C11": 84.2, "C12": 30.8, "C13": 61.5, "C22": 50.2, "C23": 41.0, "C33": 76.3, "C44": 16.4, "C55": 7.8, "C66": -28.1}, "density_g_per_cm3": 5.83}, "measured": ["Measured on AgCl (Fm-3m): density 5.56 g/cm³ (single crystal, 293 K).", "Measured on AgCl (Fm-3m): density 5.569 g/cm³ (295 K).", "Measured on AgCl (cerargyrite, Fm-3m): density 5.56 g/cm³ (given as specific gravity)."], "structure": {"cell": {"a": 3.726, "b": 11.108, "c": 3.944}, "sites": [["Ag", "4c", 0, 0.104, 0.25], ["Cl", "4c", 0, 0.366, 0.25]], "relaxed_in": "r²SCAN", "starting_structure": "a calculated one from the Materials Project"}, "ground_state": {"method": "r²SCAN", "program": "dft", "energy_above_hull_meV_per_atom": 30, "magnetic_order": "none"}, "notes_on_the_results": {"notes": ["The crystal is mechanically unstable, and has no moduli: the strain ε₆ lowers its energy.", "The remaining notes are on the crystal's structure and ground state.", "The crystal lies 30 meV per atom above another structure of this formula, one from the Materials Project in space group Fm-3m."]}, "run_times": {"this_property": ["r²SCAN relaxation in a fixed cell for the elastic constants, 7 runs (4 atoms, 216 k-points): from 8 s (1 step) to 15 s (5 steps) on 4 vCPUs (AMD EPYC), summing to 91 s."]}}